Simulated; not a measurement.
{"formula": "RbNaSn2Br6", "space_group": "R3", "property": "band gap", "method": {"name": "HSE06, without phonons or spin–orbit coupling, but for the values that name the coupling", "program": "dft", "known_error": "In our tests on 31 oxides and halides of Zn, Cd, Ga, In, Ge, Sn or Sb, HSE06's gap was nearly always narrower than the measured one, by 0.55 eV on average."}, "notes": ["HSE06's band edges were sought on its k-mesh, at points where the ground state's bands lie at or near their edges, and where its own levels pointed to a narrower gap. So a place that symmetry doesn't fix is usually taken from those bands, and is only rough.", "The change that spin–orbit coupling makes to the gap is from HSE06 made self-consistent with it.", "If this is a halide perovskite, its gap with the coupling is far too narrow: in our tests by 0.5 eV with germanium, and in static cubic cells by 1.1 to 2.1 with tin and 1.5 with lead.", "Coordinates of k are in the reciprocal axes of the conventional cell."], "structure": {"cell": {"a": 7.646, "c": 20.993}, "sites": [["Rb", "3a", 0, 0, 0], ["Na", "3a", 0, 0, 0.4846], ["Sn", "3a", 0, 0, 0.2863], ["Sn", "3a", 0, 0, 0.7971], ["Br", "9b", 0.0036, 0.592, 0.0578], ["Br", "9b", 0.0191, 0.3494, 0.8846]], "relaxed_in": "r²SCAN+rVV10", "starting_structure": "a calculated one from the Alexandria database"}, "values": {"band_gap_eV": 2.29, "gap_type": "indirect", "valence_top_at": "Γ", "conduction_bottom_at": "near k = (0, 0, 0.33)", "least_direct_gap_eV": 2.34, "least_direct_gap_at": "near k = (0, 0, 0.15)", "band_gap_with_spin_orbit_eV": 2.02, "least_direct_gap_with_spin_orbit_eV": 2.06}, "ground_state": {"method": "r²SCAN+rVV10", "program": "dft", "energy_above_hull_meV_per_atom": 64, "band_gap_eV": 1.93, "band_gap_with_spin_orbit_eV": 1.68, "magnetic_order": "none"}, "notes_on_the_results": {"notes": ["At their nearest, the two edges' k-points lie 0.10 Å⁻¹ apart."]}, "run_times": {"this_property": ["HSE06 single point with band energies, 2 runs (10 atoms): 20 s (16 k-points, bands at 3 k-points) and 29 s (3×3×3 k-mesh, bands at 4 k-points) on 16 vCPUs (Intel Xeon).", "HSE06+SOC single point with band energies (10 atoms, 16 k-points, bands at 3 k-points): 5.3 min on 16 vCPUs (Intel Xeon).", "Together these used 98 vCPU-minutes."]}}